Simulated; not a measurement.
{"formula": "Ce2Co3Ge5", "space_group": "Ibam", "property": "magnetic ground state among collinear orders", "method": {"name": "r²SCAN", "program": "dft", "known_error": "On compounds of Ce, Yb and the actinides in our tests, it told rightly whether a magnet has a net moment or is an antiferromagnet in 29 of 41, and gave moments to 30 of 43 that have no magnetic order. Its competing phases and elements may have used any of our builds. Put on one zero, their energies agreed within 0.13 meV per atom in nine of ten, but about one magnetic run in fifty ended in another state."}, "notes": ["The moments are spins alone, and a site's is that within a sphere whose radius is about 0.4 of its atom's shortest bond.", "A label such as Co1 counts that element's sites, in the structure's order.", "The polarisation is averaged over about 0.1 eV.", "Moments that are too large can reverse the polarisation's sign, as they do in iron.", "r²SCAN leaves the 4f electron of trivalent Ce at the Fermi level, which can make an insulator a metal. A partly filled 4f shell has several states in r²SCAN, and a calculation can end in one that is up to 0.1 eV per atom above the lowest. r²SCAN puts the magnetic metals Cr, Fe and Co too low in energy beside many of their compounds, so one that has been made can seem unstable, most of all where that element is among its competing phases.", "In our tests r²SCAN made most magnetic metals' net moments too large, a few by over half. A weak moment can be several times too large, and even a large one may not be real.", "The moment on Ce is the spin alone, without the orbital moment, which opposes the spin and is usually larger."], "caution": "Some of these results are doubtful; see the notes after them.", "values": {"magnetic_order": "ferrimagnetic", "kind_of_order_is_decided_in_this_method": false, "net_moment_μB_per_formula_unit": 0.1, "magnetisation_T": 0.007, "site_moments_μB": {"Ce": [0.7, 0.57], "Co1": -1.16, "Co2": -0.17}, "spin_polarisation_at_fermi_level_percent": 54, "list_of_orders": [{"order": "spins opposed in none of the Co1–Co1 pairs at 2.94 Å, half of the Ce–Ce pairs at 4.02 Å, half at 4.28 Å and 3/4 of the Ce–Co1 pairs at 3.33 Å", "energy_meV_per_magnetic_atom": -0.1}, {"order": "the ground state's order (spins opposed in none of the Co1–Co1 pairs at 2.94 Å, none of the Ce–Ce pairs at 4.02 Å, none at 4.28 Å and all of the Ce–Co1 pairs at 3.33 Å)", "energy_meV_per_magnetic_atom": 0}, {"order": "spins opposed in none of the Co1–Co1 pairs at 2.94 Å, all of the Ce–Ce pairs at 4.02 Å, none at 4.28 Å and half of the Ce–Co1 pairs at 3.33 Å", "energy_meV_per_magnetic_atom": 0.6}, {"order": "spins opposed in all of the Co1–Co1 pairs at 2.94 Å, all of the Ce–Ce pairs at 4.02 Å, all at 4.28 Å and half of the Ce–Co1 pairs at 3.33 Å", "energy_meV_per_magnetic_atom": 18.6}]}, "structure": {"cell": {"a": 9.715, "b": 11.713, "c": 5.88}, "sites": [["Ce", "8j", 0.2381, 0.3672, 0], ["Co", "4a", 0, 0, 0.25], ["Co", "8j", 0.1105, 0.6365, 0], ["Ge", "4b", 0.5, 0, 0.25], ["Ge", "8g", 0, 0.2365, 0.25], ["Ge", "8j", 0.1555, 0.1001, 0]], "relaxed_in": "r²SCAN", "starting_structure": "a calculated one from the Materials Project"}, "measured": ["Measurements find no magnetic order, down to 2 K, from magnetic susceptibility and specific heat, on a polycrystal (Layek et al., arXiv:0908.3880, 2009)."], "ground_state": {"method": "r²SCAN", "program": "dft", "energy_above_hull_meV_per_atom": 2}, "notes_on_the_results": {"notes": ["By their coarse meshes of k-points, the list's energies can be several meV off.", "The magnetic order is undecided, since the lowest states are too close to rank with confidence. One of them has a net moment of 0.5 μB per formula unit, and the values are for another. Spins are parallel out to 2.94 Å, and opposed in all of the Ce–Co1 pairs at 3.32 Å and in none of the Ce–Ce pairs at 4.03 Å. That leaves out the Co atoms with smaller moments.", "This is the lowest state found from 20 collinear starts. The list's distances and energies, per magnetic atom, are from rougher runs with fewer k-points, on the structure relaxed from parallel spins. The differences below zero are too small for those runs to tell, and the lowest had no final run. Some spins of a parallel start turned over by themselves, so there is no relaxed parallel state to compare with. The list leaves out further states, from +2.1 up. The atoms that count as magnetic here are all of the Ce and 1/3 of the Co.", "In its magnetic order, a distortion shifts atoms by up to 0.01 Å, which is averaged out in the structure that is given."]}}